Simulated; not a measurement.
{"formula": "NaNiF3", "space_group": "Pnma", "property": "refractive index and optical absorption", "method": {"name": "r²SCAN+U by independent particles, moved to HSE06's gap, without excitons, local fields, phonons or spin–orbit coupling", "program": "dft", "known_error": "We have no test on magnets, and in our tests on 54 other crystals with direct gaps over 1.2 eV, it missed the refractive index measured below the gap by 3% on average."}, "notes": ["In a magnet one shift for all transitions is crude, and those within an ion's own shell, which colour many such crystals, are missing.", "The onsets share the error of HSE06's gap. In our tests on 44 magnetic insulators of 3d metals, HSE06 missed the measured gap, mostly an edge of absorption, by 0.7 eV on average, and was usually too wide.", "The remaining notes are on the crystal's structure and ground state.", "In our tests on five chlorides and bromides, the gap in r²SCAN with a U was up to 1.5 eV too narrow. We have tested no fluoride, whose gap may be several eV too narrow.", "r²SCAN+U can choose the wrong magnetic order, or give one to a crystal that really has none."], "structure": {"cell": {"a": 5.539, "b": 7.652, "c": 5.325}, "sites": [["Na", "4c", 0.0622, 0.25, 0.4819], ["Ni", "4a", 0, 0, 0], ["F", "4c", 0.4633, 0.25, 0.6073], ["F", "8d", 0.1997, 0.5557, 0.6954]], "relaxed_in": "r²SCAN+U (U = 2.4 eV on Ni)", "starting_structure": "a measured one from the Crystallography Open Database"}, "values": {"refractive_index_at_long_wavelengths": 1.48, "electronic_permittivity": 2.19, "refractive_index_at_589_nm": 1.49, "birefringence_at_long_wavelengths": 0.001, "birefringence_at_589_nm": 0.001, "abbe_number": 67, "onset_of_direct_absorption_at_1_per_μm_eV": 6.52, "onset_above_band_gap_eV": 0.24, "onset_of_direct_absorption_at_10_per_μm_eV": 6.64, "direct_absorption_at_589_nm_per_μm": 0, "efficiency_of_an_ideal_solar_cell_0.5_μm_thick_by_direct_absorption_percent": 0.0}, "measured": ["Measured: refractive index 1.462 (at 589 nm)."], "ground_state": {"method": "r²SCAN+U", "program": "dft", "energy_above_hull_meV_per_atom": 0, "magnetic_order": "antiferromagnetic"}, "notes_on_the_results": {"notes": ["Every transition is moved up by 1.15 eV, which makes the least direct gap 6.27 eV, as in HSE06. That is also its band gap.", "The transition across r²SCAN+U's least direct gap, at Γ, is forbidden or nearly so: its Kane energy 2|p|²/m is under 0.01 eV. The first transition at that point whose mean Kane energy is 1 eV or more lies 2.29 eV higher.", "The polarisations' onsets lie close together: their spread, from where one reaches 1 per μm to where all do, is 0.01 eV.", "Up to 13 eV, the mean ε₂, smoothed, has peaks of 1.7 at 7.1 eV, 1.2 at 8.6 eV, 1.3 at 10.1 eV and 1.3 at 11.4 eV."]}, "run_times": {"this_property": ["HSE06 single point with band energies (20 atoms, 24 k-points, bands at 5 k-points, spin-polarised): 60 s on 16 vCPUs (AMD EPYC).", "r²SCAN+U single point with independent-particle optics, 2 runs (20 atoms, 200 k-points, spin-polarised): 41 s (1 k-point for the optics, 55 empty bands) and 15 min (73 empty bands) on 16 vCPUs (AMD EPYC).", "Together these used 4.3 vCPU-hours."]}}